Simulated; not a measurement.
{"formula": "YPd2B2C", "space_group": "I4/mmm", "property": "surface energy and work function", "of": {"face": "(1 1 2)", "termination": "B, with YPd2C at 0.65 Å beneath it as cut"}, "method": {"name": "r²SCAN on a slab", "program": "dft", "known_error": "In our r²SCAN tests, work functions were 0.2 eV too low on average and up to 0.7 (37 faces of 16 crystals), and five elements' mean surface energies within 21% of measurement; compounds' are untested."}, "notes": ["The surface stress is rough: in our test on one face of a metal, it went from 0.8 to 1.9 N/m with the mesh and the thickness.", "The slab is bare and stoichiometric. A learned potential (PET-OMat) chose its cut and starting positions, from which r²SCAN relaxed it. A reconstruction may have been missed, and no other thickness was tried."], "values": {"surface_energy_J_per_m2": 1.31, "work_function_eV": 4.11, "tensile_surface_stress_averaged_over_directions_N_per_m": 1.4, "outer_atoms_move_out_from_slab_middle_A": {"B": -0.21}}, "structure": {"cell": {"a": 3.751, "c": 10.798}, "sites": [["Y", "2a", 0, 0, 0], ["Pd", "4d", 0, 0.5, 0.25], ["B", "4e", 0, 0, 0.3638], ["C", "2b", 0, 0, 0.5]], "relaxed_in": "r²SCAN", "starting_structure": "a calculated one from the Materials Cloud three-dimensional crystals database, as copied in the data set Massive Atomic Diversity", "slab": {"atoms": 30, "thickness_A": 11.9, "surface_cell": {"a": 5.3, "b": 6.02, "gamma": 90.0}}}, "ground_state": {"method": "r²SCAN", "program": "dft", "energy_above_hull_meV_per_atom": 64, "magnetic_order": "none"}, "notes_on_the_results": {"notes": ["The cut breaks 12.5 Pd–B (2.24 Å), 12.5 Y–B (3.03 Å), 12.5 Y–Pd (3.29 Å), 6.3 Pd–Pd (2.65 Å) and 6.3 Y–C (2.65 Å) bonds per nm², for the two new faces together."]}, "run_times": {"this_property": ["The learned potential PET-OMat, first guess at the structure, which DFT may not use (6 atoms): 9 s on 4 vCPUs (Intel Xeon).", "The learned potential PET-OMat, screening and relaxations of candidate slabs, 3 runs (at most 112 atoms): from 34 s (1 face) to 3.8 min (13 faces) on 16 vCPUs (Intel Xeon), summing to 5.1 min.", "r²SCAN relaxation in a fixed cell, 5 runs (cell with vacuum): from 17 s (18 atoms, 100 k-points, 4 steps) to 74 s (48 atoms, 30 k-points, 6 steps) on 16 vCPUs (AMD EPYC), summing to 3.1 min.", "r²SCAN single point, 6 runs: from 16 s (18 atoms, 225 k-points, cell with vacuum) to 72 s (48 atoms, 72 k-points, cell with vacuum) on 16 vCPUs (AMD EPYC), summing to 3.9 min.", "r²SCAN single point, 3 runs (6 atoms): from 50 s (2,925 k-points) to 86 s (2,772 k-points) on 4 vCPUs (AMD EPYC), summing to 3.5 min.", "Together these used 3.5 vCPU-hours.", "These runs were for 5 cuts of its faces together."]}}